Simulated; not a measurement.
{"formula": "RbLi2OsCl8", "space_group": "P-1", "property": "band gap", "method": {"name": "HSE06, without phonons or spin–orbit coupling", "program": "dft", "known_error": "In our one test on a magnet of a 4d or 5d metal HSE06's gap was about 2 eV wider than the measured one, and in 44 magnetic insulators of 3d metals it missed by 0.7 eV on average."}, "notes": ["Whether the gap is direct is judged in the zone of the magnetic cell, which is twice as large as the crystal's primitive cell and folds its bands.", "Spin–orbit coupling, which is left out, may change this gap.", "The remaining notes are on the crystal's structure and ground state.", "The magnetic orders were compared without spin–orbit coupling, which is strong on Os, and can change which is lowest.", "r²SCAN+rVV10 can choose the wrong magnetic order, or give one to a crystal that really has none."], "values": {"band_gap_eV": 1.65, "gap_type": "direct", "least_direct_gap_eV": 1.65, "band_gap_with_spin_orbit_eV": null}, "structure": {"cell": {"a": 6.096, "b": 6.386, "c": 7.924, "alpha": 73.44, "beta": 84.17, "gamma": 83.48}, "sites": [["Rb", "1a", 0, 0, 0], ["Li", "2i", 0.467, 0.4775, 0.8327], ["Os", "1g", 0, 0.5, 0.5], ["Cl", "2i", 0.0724, 0.5356, 0.7734], ["Cl", "2i", 0.2123, 0.1732, 0.5507], ["Cl", "2i", 0.302, 0.6915, 0.3688], ["Cl", "2i", 0.4781, 0.2145, 0.0982]], "relaxed_in": "r²SCAN+rVV10", "starting_structure": "a calculated one from the Alexandria database"}, "ground_state": {"method": "r²SCAN+rVV10", "program": "dft", "energy_above_hull_meV_per_atom": 82, "band_gap_eV": 0.88, "band_gap_with_spin_orbit_eV": 0.74, "magnetic_order": "antiferromagnetic"}, "notes_on_the_results": {"notes": ["HSE06 with spin–orbit coupling isn't set up here for magnets. The change that the coupling makes in r²SCAN+rVV10 would leave a gap of 1.51 eV, but what it does to this partly filled shell there needn't hold in HSE06."]}, "run_times": {"this_property": ["HSE06 single point with band energies (24 atoms, 18 k-points, bands at 7 k-points, spin-polarised): 97 s on 32 vCPUs (Intel Xeon)."]}}